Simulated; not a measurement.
{"formula": "BaCaGa4O8", "space_group": "Imm2", "property": "Pockels effect", "method": {"name": "r²SCAN perturbation theory for χ⁽²⁾, the Raman tensors, the Born charges and the vibrations at Γ, in a clamped cell at 0 K and at low optical frequency", "program": "The DFT code, with our own scripts for combining those by Veithen, Gonze and Ghosez's formula", "known_error": "In our tests on ten bulk crystals with gaps over 1.5 eV in r²SCAN, a main entry was typically 16% from the measured one and 0.6 to 1.3 times it, but three or four times off against films of AlN and GaN, and other entries were rougher."}, "notes": ["r is in Voigt's notation, with x, y and z along a, b and c. Symmetry gives the entries that aren't listed, and all change sign in the inverted crystal.", "Each largest value is over all polarisations of the light and directions of the field. The field's sense, which isn't given, is the one that makes r positive, and its parts' signs follow that.", "A field E changes the refractive index n by −n³rE/2.", "The remaining notes are on the crystal's structure and ground state.", "The gap in r²SCAN is typically 20 to 30% too narrow, by our tests."], "values": {"largest_r_pm_per_V": 1.33, "largest_n3r_pm_per_V": 7.92, "largest_n3r_over_the_permittivity_along_the_field_pm_per_V": 0.67, "of_the_largest_r": {"light_polarised": "at θ = 47° from z and φ = 0° from x", "field": "at θ = 85° from z and φ = 0° from x", "electrons_part_pm_per_V": 0.19, "ions_part_pm_per_V": 1.14, "clamped_permittivity_along_the_field": 11.9, "vibrations_that_give_most": [{"frequency_cm-1": 100, "part_pm_per_V": 0.59, "kinetic_energy": "67% on Ba, 18% on Ga and 15% on O"}, {"frequency_cm-1": 306, "part_pm_per_V": 0.5, "kinetic_energy": "60% on O and 30% on Ga"}, {"frequency_cm-1": 129, "part_pm_per_V": 0.36, "kinetic_energy": "47% on O, 39% on Ca and 10% on Ga"}]}, "r_pm_per_V": {"r51": -1.33, "r13": -1.16, "r33": 1.11, "r42": -0.85, "r23": -0.81}, "electrons_parts_pm_per_V": {"r51": -0.2, "r13": -0.21, "r33": 0.57, "r42": -0.36, "r23": -0.35}, "ions_parts_pm_per_V": {"r51": -1.13, "r13": -0.95, "r33": 0.53, "r42": -0.5, "r23": -0.46}, "refractive_indices_for_light_polarised": {"along a": 1.797, "along b": 1.839, "along c": 1.828}}, "structure": {"cell": {"a": 8.235, "b": 9.185, "c": 5.159}, "sites": [["Ba", "2a", 0, 0, 0], ["Ca", "2b", 0, 0.5, 0.4207], ["Ga", "8e", 0.2084, 0.3325, 0.9495], ["O", "4c", 0.1925, 0, 0.5633], ["O", "4d", 0, 0.3262, 0.0786], ["O", "8e", 0.2047, 0.3345, 0.5918]], "relaxed_in": "r²SCAN", "starting_structure": "a measured one from the Crystallography Open Database"}, "ground_state": {"method": "r²SCAN", "program": "dft", "energy_above_hull_meV_per_atom": 0, "magnetic_order": "none"}, "notes_on_the_results": {"notes": ["The electrons' response keeps r²SCAN's own gap, which is about 3.8 eV on its k-mesh, though a mesh can miss the band edges. The cell is clamped, as above its acoustic resonances, so the part that a piezoelectric strain adds is left out.", "The product n³r is largest for about the same light and field as r.", "The ratio of n³r to the clamped permittivity along the field is largest for about the same light and field as r."]}, "run_times": {"this_property": ["r²SCAN DFPT Raman tensors and χ⁽²⁾ with their ground state (14 atoms, 3×3×3 k-mesh, 5×5×5 k-mesh for the density and further k-points of its own for the field's response): 45 s on 16 vCPUs (AMD EPYC).", "r²SCAN DFPT Γ-point phonons, permittivity and Born charges with their ground state (14 atoms, 45 k-points, further k-points of its own for the field's response): 32 s on 16 vCPUs (AMD EPYC).", "Together these used 21 vCPU-minutes."]}}